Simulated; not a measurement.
{"formula": "Cs2PaI4Br2", "space_group": "C2/m", "property": "refractive index and optical absorption", "method": {"name": "r²SCAN+rVV10 by independent particles, moved to HSE06's gap, without excitons, local fields, phonons or spin–orbit coupling", "program": "dft", "known_error": "We have no test on magnets, and in our tests on 54 other crystals with direct gaps over 1.2 eV, it missed the refractive index measured below the gap by 3% on average."}, "notes": ["Spin–orbit coupling, which is left out, splits a partly filled f shell, and may change the gap and this spectrum markedly.", "The onsets share the error of HSE06's gap. We have no test on such magnets, and in our tests on four magnetic dioxides of actinides HSE06 missed the measured gap by 0.3 eV on average.", "The remaining notes are on the crystal's structure and ground state.", "Few compounds of Pa have been made, so a missing competing phase is likelier than usual.", "A partly filled 5f shell has several states in r²SCAN, and a calculation can end in one that is up to 0.1 eV per atom above the lowest, with another gap and another ranking of the magnetic orders.", "r²SCAN puts the filled 5f levels of protactinium too high and the empty ones too low, so the real gap may be much wider than r²SCAN's, as it was by 1.5 to 2 eV in our tests of three dioxides.", "With spin–orbit coupling a gap in r²SCAN+rVV10 is usually too narrow, so it needn't be nearer the real one than the gap without.", "r²SCAN+rVV10 can choose the wrong magnetic order, or give one to a crystal that really has none."], "caution": "Some of these results are doubtful; see the notes after them.", "structure": {"cell": {"a": 13.787, "b": 8.392, "c": 6.752, "beta": 95.22}, "sites": [["Cs", "4i", 0.3396, 0, 0.7258], ["Pa", "2a", 0, 0, 0], ["I", "8j", 0.0985, 0.2575, 0.7729], ["Br", "4i", 0.1578, 0, 0.2832]], "relaxed_in": "r²SCAN+rVV10", "starting_structure": "a calculated one from the Alexandria database"}, "values": {"refractive_index_at_long_wavelengths": 1.83, "electronic_permittivity": 3.37, "refractive_index_at_589_nm": 1.87, "refractive_index_at_589_nm_by_polarisation": {"at 45° from c": 1.84, "at 40° from a": 1.88, "along b": 1.89}, "birefringence_at_long_wavelengths": 0.043, "birefringence_at_589_nm": 0.051, "abbe_number": 32, "onset_of_direct_absorption_at_1_per_μm_eV": 4.28, "onset_above_band_gap_eV": 1.01, "onset_of_direct_absorption_at_10_per_μm_eV": 5.39, "direct_absorption_at_589_nm_per_μm": 0, "efficiency_of_an_ideal_solar_cell_0.5_μm_thick_by_direct_absorption_percent": 0.0}, "ground_state": {"method": "r²SCAN+rVV10", "program": "dft", "energy_above_hull_meV_per_atom": 9, "magnetic_order": "antiferromagnetic", "kind_of_order_is_decided_in_this_method": false}, "notes_on_the_results": {"notes": ["Every transition is moved up by 2.10 eV, which makes the least direct gap 3.26 eV, as in HSE06. That is also its band gap.", "The transition across r²SCAN+rVV10's least direct gap is forbidden or nearly so: its Kane energy 2|p|²/m is under 0.01 eV. No transition at that point up to 3.0 eV higher has a mean Kane energy of 1 eV.", "Direct absorption that is under 1 per μm, but can still matter in a thick piece, begins at the least direct gap of 3.26 eV.", "Some polarisation reaches 1 per μm at 4.20 eV, and each has done so by 4.56 eV. But they don't all reach it at once until 5.15 eV.", "Up to 10 eV, the mean ε₂, smoothed by 0.1 eV, has peaks of 3.4 at 6.8 eV and 5.5 at 9.5 eV.", "The shift exceeds the gap that it corrects, so the strength of the absorption near the edge is uncertain. Where that absorption is strong, the index is uncertain too, even at long wavelengths. In a magnet one shift for all transitions is crude, and those within an ion's own shell, which colour many such crystals, are missing. With Pa, spin–orbit coupling could lower the edge by anything from almost nothing to about 1.2 eV, and no value from this spectrum is corrected for that. If p, d or f levels of Pa and I form a band edge, spin–orbit coupling mixes them, which can brighten a weak or forbidden transition, though not one that parity forbids, and can shrink the spread between polarisations. r²SCAN+rVV10 misplaces the f levels of Pa, so the transitions from or to them are unreliable.", "The remaining notes are on the crystal's structure and ground state.", "The ground state's moments on protactinium are the spins alone, without the orbital moments that spin–orbit coupling brings. The real moments on protactinium, and their order, may be quite different, or they may vanish.", "The magnetic order is undecided, since the lowest states are too close to rank with confidence.", "The gap depends on the order: in r²SCAN+rVV10 and on the same k-points, another state, with a net moment of 1.0 μB per formula unit, has a gap that is 0.06 eV narrower."]}, "run_times": {"this_property": ["HSE06 single point with band energies, 2 runs (18 atoms, 12 k-points, bands at 7 k-points, spin-polarised): 13 min each on 32 vCPUs (Intel Xeon).", "PBEsol+U single point, 2 runs (18 atoms, 4 k-points, spin-polarised): 44 to 50 s each on 4 vCPUs (Intel Xeon).", "PBEsol+U search for the lowest filling of the orbitals (18 atoms, 4 k-points, spin-polarised, light settings): 38 s on 4 vCPUs (Intel Xeon).", "r²SCAN+rVV10 single point with independent-particle optics, 2 runs (18 atoms, 64 k-points, spin-polarised): 2.1 min (1 k-point for the optics, 57 empty bands) and 1.7 h (152 empty bands, k·p interpolation between the k-points) on 16 vCPUs (Intel Xeon).", "Together these used 42 vCPU-hours."]}}